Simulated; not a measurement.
{"formula": "RaAuAmSe3", "space_group": "Cmcm", "property": "electric field gradients and quadrupole couplings", "method": {"name": "r²SCAN+rVV10", "program": "dft", "known_error": "These runs use the DFT code's usual PAW data, as the ground state did."}, "notes": ["The gradients are for atoms at rest. Vzz is the tensor's principal value of largest size. A coupling is the size of eQVzz/h, for the isotope's tabulated quadrupole moment Q (Stone, IAEA, INDC(NDS)-0833, 2021). A site's number counts its element's sites in the structure's order.", "Spin–orbit coupling is left out, which can move the gradients at and beside Au and Am. In our tests it moved some heavy elements' by next to nothing, and Bi's in Bi₂Se₃ by over half.", "We haven't compared a gradient at Ra with measurement, so the known error doesn't cover it.", "The gradients are those of the magnetic state, whose order, uneven filling of the orbitals or slight distortion can give a site a gradient or an asymmetry that the structure's symmetry forbids. Where it makes a site's atoms differ, the largest is given. An NQR line leaves out the hyperfine field of that order, which would split it.", "The remaining notes are on the crystal's structure and ground state.", "Nearly all the compounds of Am and Ra from which the hull is built are copies of like elements' compounds, so a missing competing phase is likelier than usual.", "A partly filled 5f shell has several states in r²SCAN, and a calculation can end in one that is up to 0.1 eV per atom above the lowest, with another gap and another ranking of the magnetic orders. In our tests against measurement, r²SCAN bound trivalent americium too weakly, by about 0.8 eV for each Am atom, and tetravalent by 0.4. So it can make americium divalent where it really isn't.", "The ground state's moments on americium are the spins alone, without the orbital moments that spin–orbit coupling brings. In trivalent americium, the usual kind, the orbital moment cancels the spin, so americium may really have no moment.", "r²SCAN puts the filled 5f levels of americium too high and the empty ones too low, which can close a gap, and then makes its magnetic order unreliable.", "r²SCAN+rVV10 can give a metal moments that are too large, or that the real one lacks, and can choose the wrong order."], "caution": "Some of these results are doubtful; see the notes after them.", "structure": {"cell": {"a": 4.288, "b": 14.525, "c": 10.761}, "sites": [["Ra", "4c", 0, 0.251, 0.25], ["Au", "4c", 0, 0.5372, 0.25], ["Am", "4a", 0, 0, 0], ["Se", "4c", 0, 0.9264, 0.25], ["Se", "8f", 0, 0.3621, 0.5508]], "relaxed_in": "r²SCAN+rVV10", "starting_structure": "a guess, made by putting other elements into another crystal's structure, with its cell estimated from like compounds, by learned potentials and a fit to DFT's volumes"}, "values": {"sites": {"Ra": {"Vzz_1e21_V_per_m2": 3.3, "asymmetry": 0.59}, "Au": {"Vzz_1e21_V_per_m2": -8.51, "asymmetry": 0.62, "Vzz_axis": "along c", "isotope": "197Au", "quadrupole_coupling_size_MHz": 113, "highest_NQR_line_MHz": 59.8}, "Am": {"Vzz_1e21_V_per_m2": null}, "Se1": {"Vzz_1e21_V_per_m2": 13.7, "asymmetry": 0.85}, "Se2": {"Vzz_1e21_V_per_m2": 18.6, "asymmetry": 0.2}}}, "ground_state": {"method": "r²SCAN+rVV10", "program": "dft", "energy_above_hull_meV_per_atom": 0, "magnetic_order": "ferromagnetic"}, "notes_on_the_results": {"notes": ["In 10²¹ V/m², Vzz comes out as +7.17 (asymmetry 0.38) at Am. That isn't given as a value, since the f shell may be partly filled, and this calculation can't be relied on for which of its orbitals are filled.", "By Löwdin's projections in the DFT code, Au's d orbitals hold 9.69 electrons, and dxy + dx²−y² − (dxz + dyz)/2 − dz² is +0.04, with z along the axis of Vzz. These counts move charge from anions to cations, so they compare only between sites with like neighbours, and to about 0.03 electron. A positive imbalance makes Vzz more positive, but uneven p orbitals, which aren't counted, often outweigh it.", "The gradient at Au is less sure than the known error says. Those of linear gold(I) were 11 to 38% too small, and those of square-planar gold(III) up to 1.9 mm/s off, most of all where the measured one is near zero.", "At Ra, Se1 and Se2, a coarser mesh of k-points may change the gradient by up to a quarter, or by 0.04 × 10²¹ V/m² where it is small.", "Where the asymmetry is near 1, Vzz's sign and axis say little."]}, "run_times": {"this_property": ["r²SCAN+rVV10 single point with electric field gradients (12 atoms, 600 k-points, spin-polarised): 2.8 min on 16 vCPUs (Intel Xeon).", "r²SCAN+rVV10 single point with electric field gradients on a coarser k-mesh as a check (12 atoms, 288 k-points, spin-polarised): 1.7 min on 16 vCPUs (Intel Xeon).", "r²SCAN+rVV10 single point (12 atoms, 288 k-points, spin-polarised): 2.6 min on 16 vCPUs (Intel Xeon).", "Together these used 1.9 vCPU-hours."]}}